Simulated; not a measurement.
{"formula": "Bi3SbO7", "space_group": "P-1", "property": "Bader charges", "method": {"name": "r²SCAN, with Bader's analysis of the density", "program": "our DFT code", "known_error": "In our tests on over 100 crystals, our DFT code's and VASP's mean charges of an element differed by 0.01 e in the median, and by about 0.3 e at most, in perchlorates, where our DFT code's match a calculation with all the electrons."}, "notes": ["Sites are numbered by element in the order of the structure's list, and are given only where an element's atoms differ by 0.05 e or more.", "A Bader charge is not an oxidation state: in a salt it's usually smaller, and in an alloy it also counts how the atoms share the space.", "Our own script averages the atoms' charges, and gives any maximum of the density on a bond between two like atoms of a non-metal or metalloid to those atoms.", "The values leave out spin–orbit coupling.", "The remaining notes are on the crystal's structure and ground state.", "With spin–orbit coupling a gap in r²SCAN is usually too narrow, so it needn't be nearer the real one than the gap without."], "structure": {"cell": {"a": 6.643, "b": 7.032, "c": 7.62, "alpha": 73.5, "beta": 89.24, "gamma": 75.84}, "sites": [["Bi", "2i", 0.2611, 0.543, 0.3678], ["Bi", "2i", 0.2647, 0.4962, 0.8777], ["Bi", "2i", 0.4883, 0.009, 0.2557], ["Sb", "1a", 0, 0, 0], ["Sb", "1b", 0, 0, 0.5], ["O", "2i", 0.0942, 0.9279, 0.2687], ["O", "2i", 0.1118, 0.7026, 0.6189], ["O", "2i", 0.1141, 0.7017, 0.0355], ["O", "2i", 0.2738, 0.0576, 0.524], ["O", "2i", 0.2741, 0.0499, 0.9424], ["O", "2i", 0.4703, 0.3775, 0.1839], ["O", "2i", 0.4722, 0.3381, 0.6371]], "relaxed_in": "r²SCAN", "starting_structure": "a measured one from the Crystallography Open Database"}, "values": {"mean_charges_e": {"Bi": 1.97, "Sb": 3.08, "O": -1.28}, "charges_of_unlike_sites_e": {"Bi1": 1.95, "Bi2": 1.94, "Bi3": 2.01, "O1": -1.31, "O2": -1.29, "O3": -1.29, "O4": -1.28, "O5": -1.3, "O6": -1.26, "O7": -1.25}, "mean_basin_volumes_Å3": {"Bi": 19.1, "Sb": 9.1, "O": 14.1}}, "ground_state": {"method": "r²SCAN", "program": "our DFT code", "energy_above_hull_meV_per_atom": 0, "magnetic_order": "none"}, "notes_on_the_results": {"notes": ["The remaining notes are on the crystal's structure and ground state.", "Without spin–orbit coupling, a wide gap in r²SCAN of an oxide of Bi is typically within about 10% of the measured edge of absorption."]}, "run_times": {"this_property": ["Our DFT code, r²SCAN single point with Bader charges (22 atoms, 120 k-points): 18 s on 16 vCPUs (AMD EPYC)."]}}